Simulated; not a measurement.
{"formula": "HfZr4", "space_group": "Imma", "property": "relaxed structure and formation energy", "method": {"name": "r²SCAN", "program": "dft", "known_error": "On alloys and other crystals with few anions or none in our tests, it missed measured formation enthalpies by 0.05 eV per atom and volumes by 1.5% on average. Its competing phases and elements may have used any of our builds. Put on one zero, their energies agreed within 0.13 meV per atom in nine of ten, but about one magnetic run in fifty ended in another state."}, "notes": ["A learned potential took the relaxation's first steps, and DFT finished it. No distortion of lower symmetry was looked for, except any that an order of spins or orbitals brings, so the crystal may be unstable against one.", "The values with spin–orbit coupling rest on a further run, with no atom moved. All the others leave it out.", "The hull is built from a list of measured and predicted phases of these elements, in the same method. Most of those were relaxed by a learned potential and then loosely by DFT, which in a few left the potential's cell as it was.", "In our tests the cohesive energies of 22 transition metals missed by 0.4 eV per atom on average, and a compound carries its elements' errors in proportion.", "The states at the Fermi level are averaged over about 0.1 eV.", "A label such as Zr1 counts that element's sites, in the structure's order.", "The formation energy is relative to hcp Hf and ω-Zr (lower in r²SCAN than its usual form).", "Our list of phases has no other structure of this formula, so none was compared."], "structure": {"cell": {"a": 4.916, "b": 6.281, "c": 14.908}, "sites": [["Hf", "4e", 0, 0.25, 0.3956], ["Zr", "4a", 0, 0, 0], ["Zr", "4e", 0, 0.25, 0.6021], ["Zr", "8h", 0, 0.0005, 0.2026]], "relaxed_in": "r²SCAN", "before_relaxation": {"source": "a calculated one from the Alexandria database", "space_group": "Imma", "cell": {"a": 4.913, "b": 6.277, "c": 14.926}, "sites": [["Hf", "4e", 0, 0.25, 0.3955], ["Zr", "4a", 0, 0, 0], ["Zr", "4e", 0, 0.25, 0.6023], ["Zr", "8h", 0, 0.0002, 0.2014]]}}, "values": {"formation_energy_eV_per_atom": 0.038, "energy_above_hull_meV_per_atom": 56, "cohesive_energy_eV_per_atom": 5.79, "band_gap_eV": 0.0, "states_at_fermi_level_per_eV_per_atom": 1.05, "unenhanced_sommerfeld_coefficient_mJ_per_K2_per_mol_of_atoms": 2.46, "density_g_per_cm3": 7.84, "volume_Å3_per_atom": 23.01, "magnetic_order": "none", "formation_energy_with_spin_orbit_eV_per_atom": 0.036, "band_gap_with_spin_orbit_eV": 0.0, "states_at_fermi_level_with_spin_orbit_per_eV_per_atom": 1.05, "dimensions_of_bonding": 3, "is_polar": false, "nearest_neighbours_Å": {"Zr–Zr": 2.84, "Hf–Zr": 3.08}, "neighbours": {"Hf": "13 Zr at 3.08 to 3.31 Å", "Zr1": "8 Zr (2 at 3.02, 2 at 3.14 and 4 at 3.29 Å) and 4 Hf at 3.31 Å [cuboctahedron]", "Zr2": "3 Hf (1 at 3.08 and 2 at 3.14 Å) and 10 Zr (4 at 3.28, 4 at 3.29 and 2 at 3.31 Å)", "Zr3": "8 Zr at 2.84 to 3.31 Å and 3 Hf (2 at 3.26 and 1 at 3.28 Å)"}, "lowest_mixture_of_other_formulas": [{"formula": "HfZr2", "space_group": "P6/mmm", "share_of_atoms": 0.6, "formation_energy_eV_per_atom": -0.03, "structure_is_from": "OQMD"}, {"formula": "Zr", "share_of_atoms": 0.4}], "energy_above_that_mixture_meV_per_atom": 56}, "notes_on_the_results": {"notes": ["The relaxed crystal is itself among the listed phases, one from Alexandria.", "No lower state came from starting with parallel or opposed spins."]}, "run_times": {"relaxation_and_ground_state": ["The learned potential PET-MAD, first guess at the structure, which DFT may not use (10 atoms): 11 s on 4 vCPUs (Intel Xeon).", "r²SCAN single point, 14 runs (10 atoms): from 13 s (144 k-points, light settings) to 31 s (144 k-points, spin-polarised, light settings) on 4 vCPUs (AMD EPYC), summing to 5.3 min.", "r²SCAN single point, 5 runs (spin-polarised, light settings): from 11 s (10 atoms, 144 k-points) to 29 s (20 atoms, 72 k-points) on 16 vCPUs (AMD EPYC), summing to 1.7 min.", "r²SCAN relaxation (10 atoms, 200 k-points, 5 steps): 15 s on 16 vCPUs (AMD EPYC).", "r²SCAN single point with band energies (10 atoms, 200 k-points, bands at 220 k-points): 20 s on 16 vCPUs (AMD EPYC).", "r²SCAN single point with density of states (10 atoms, 72 k-points, 576-point k-mesh for the density of states): 10 s on 16 vCPUs (AMD EPYC).", "r²SCAN+SOC single point with density of states (10 atoms, 72 k-points, 576-point k-mesh for the density of states): 29 s on 16 vCPUs (AMD EPYC).", "Together these used 69 vCPU-minutes."]}}